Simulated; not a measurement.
{"formula": "BaLa", "space_group": "P4/nmm", "property": "Bader charges", "method": {"name": "r²SCAN, with Bader's analysis of the density", "program": "our DFT code", "known_error": "In our tests on over 100 crystals, our DFT code's and VASP's mean charges of an element differed by 0.01 e in the median, and by about 0.3 e at most, in perchlorates, where our DFT code's match a calculation with all the electrons."}, "notes": ["A Bader charge is not an oxidation state: in a salt it's usually smaller, and in an alloy it also counts how the atoms share the space.", "Our own script averages the atoms' charges, and gives any maximum of the density on a bond between two like atoms of a non-metal or metalloid to those atoms.", "The remaining notes are on the crystal's structure and ground state.", "r²SCAN can give a metal moments that are too large, or that the real one lacks, and can choose the wrong order."], "caution": "Some of these results are doubtful; see the notes after them.", "values": {"mean_charges_e": null}, "structure": {"origin_choice": 2, "cell": {"a": 4.102, "c": 11.849}, "sites": [["Ba", "2c", 0.25, 0.25, 0.154], ["La", "2c", 0.25, 0.25, 0.6009]], "relaxed_in": "r²SCAN", "starting_structure": "a calculated one from the Alexandria database"}, "ground_state": {"method": "r²SCAN", "program": "our DFT code", "energy_above_hull_meV_per_atom": 86, "magnetic_order": "ferromagnetic"}, "notes_on_the_results": {"notes": ["A run for this analysis departs from the ground state's: the energy differs by over 25 meV per atom and a moment differs by 0.16 μB. So one of the two isn't converged, or they are in different states. For that reason its figures, which follow, don't count as the crystal's values.", "Bader charges, in e, as each element's mean: Ba +0.38 and La −0.37.", "The atoms' regions have mean volumes, in Å³, of: Ba 48.4 and La 51.2."]}, "run_times": {"this_property": ["Our DFT code, r²SCAN single point with Bader charges, 2 runs (4 atoms, 1,152 k-points, spin-polarised): 5.4 to 7.2 min each on 4 vCPUs (Intel Xeon)."]}}